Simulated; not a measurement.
{"formula": "Br", "space_group": "Cmce", "property": "electric field gradients and quadrupole couplings", "method": {"name": "r²SCAN+rVV10", "program": "dft", "known_error": "In our tests on 74 crystals, 83 quadrupole couplings of various elements lay typically 10% from the measured ones, and within 25% four times in five, though small ones can be far off."}, "notes": ["The gradients are for atoms at rest. Vzz is the tensor's principal value of largest size. A coupling is the size of eQVzz/h, for the isotope's tabulated quadrupole moment Q (Stone, IAEA, INDC(NDS)-0833, 2021)."], "caution": "The crystal's structure or ground state is in some doubt; see the notes after the results.", "structure": {"cell": {"a": 6.752, "b": 4.168, "c": 8.669}, "sites": [["Br", "8f", 0, 0.1454, 0.1167]], "relaxed_in": "r²SCAN+rVV10", "starting_structure": "a measured one from the Crystallography Open Database"}, "values": {"sites": {"Br": {"Vzz_1e21_V_per_m2": 95.2, "asymmetry": 0.22, "Vzz_axis": "towards a neighbouring Br", "isotope": "79Br", "quadrupole_coupling_size_MHz": 711, "highest_NQR_line_MHz": 358}}}, "ground_state": {"method": "r²SCAN+rVV10", "program": "dft", "energy_above_hull_meV_per_atom": 0, "magnetic_order": "none"}, "notes_on_the_results": {"notes": ["By Löwdin's projections, Br's p orbital along the axis of Vzz holds 1.13 electrons, and the two across it 1.94 each on average. These counts move charge from anions to cations, so they compare only between sites with like neighbours, and to about 0.03 electron. In our tests such counts followed large changes of a gradient, but not always those of about 10%.", "The remaining notes are on the crystal's structure and ground state.", "Its volume ends 5% smaller and its cell's b ends 7% shorter than in the measured structure from which it began. The calculation leaves out thermal and zero-point expansion.", "Learned potentials relaxed some other structures of this formula and put them higher, and DFT didn't calculate them, so one may still be lower.", "In our tests on crystals of molecules, so narrow a gap in r²SCAN+rVV10 was typically 25 to 40% narrower than HSE06's, which may itself be too narrow."]}, "run_times": {"this_property": ["r²SCAN+rVV10 single point with electric field gradients (4 atoms, 288 k-points): 5 s on 4 vCPUs (AMD EPYC).", "r²SCAN+rVV10 single point (4 atoms, 288 k-points): 7 s on 4 vCPUs (AMD EPYC).", "Together these used 48 vCPU-seconds."]}}